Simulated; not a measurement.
{"formula": "NbV2Sn", "space_group": "P4/mmm", "property": "orbital make-up of the electronic states", "method": {"name": "r²SCAN, with Löwdin's projections of the states", "program": "our DFT code", "known_error": "In our tests on 61 crystals, our DFT code and VASP agreed within 0.05 eV on a centre and 1 point on a share nine times in ten, but another choice of orbitals often changes a share by 10 to 60% of itself, and typically moves a centre by 0.1 eV, or by 0.3 for an early metal's d and 0.7 for a metal's p."}, "notes": ["Our DFT code projects the states on free atoms' orbitals, made orthogonal by Löwdin's method, and our own script averages over energy, so counts and shares are approximate.", "A shell's centre is the mean energy of the middle 80% of its filled states, over all its element's atoms, and its marks are the means around their 10% and 90% points. Its count includes its share of the bonds, so a formally empty shell has one too.", "Energies are from the Fermi level, and states are counted down to −17 eV. A shell may have gaps between its marks, so its centre is a mean and needn't be a level. Weight in a distant band can pull a mark far out, and the centre too.", "Densities of states are of both spins, and are converged to about 5%, except beside narrow peaks and in dips. Those at the Fermi level are averaged over about 0.1 eV, so beside a steep edge they take in its tail.", "The rest of the states lies in shells that aren't named, such as most elements' outer s, or in no orbital, as between the atoms. Most metals' empty p shells aren't projected on, so their neighbours' counts and shares take in part of that weight.", "These states are calculated without spin–orbit coupling, which would split Sn 5p.", "The remaining notes are on the crystal's structure and ground state.", "r²SCAN can give a metal moments that are too large, or that the real one lacks, and can choose the wrong order.", "r²SCAN's large moments on V made several metals' volumes over 5% too large in our tests."], "structure": {"cell": {"a": 3.364, "c": 5.997}, "sites": [["Nb", "1a", 0, 0, 0], ["V", "2h", 0.5, 0.5, 0.2317], ["Sn", "1b", 0, 0, 0.5]], "relaxed_in": "r²SCAN", "starting_structure": "a calculated one from the Alexandria database"}, "values": {"filled_shells": {"Nb 4d": {"electrons_per_atom": 4.4, "centre_eV": -2.27, "lower_mark_eV": -3.9, "upper_mark_eV": -1.0}, "V 3d": {"electrons_per_atom": 3.9, "centre_eV": -1.85, "lower_mark_eV": -3.6, "upper_mark_eV": -0.6}, "Sn 5s": {"electrons_per_atom": 1.4, "centre_eV": -8.33, "lower_mark_eV": -10.2, "upper_mark_eV": -4.2}, "Sn 5p": {"electrons_per_atom": 3.0, "centre_eV": -3.56, "lower_mark_eV": -6.5, "upper_mark_eV": -1.2}}, "states_at_the_fermi_level_per_eV_per_atom": 0.49, "mean_states_per_eV_per_atom_in_ranges_from_the_fermi_level": {"−1.5 to 0 eV": 0.79, "−0.3 to 0 eV": 0.57, "0 to 0.3 eV": 0.75, "0 to 1.5 eV": 1.09}, "shares_at_the_fermi_level_percent": {"V 3d": 73, "Nb 4d": 14, "Sn 5p": 6, "Sn 5s": 2, "the rest": 6}, "states_at_the_fermi_level_per_eV_per_atom_of_its_element": {"Nb 4d": 0.27, "V 3d": 0.71, "Sn 5s": 0.034, "Sn 5p": 0.11}}, "ground_state": {"method": "r²SCAN", "program": "our DFT code", "energy_above_hull_meV_per_atom": 61, "magnetic_order": "antiferromagnetic"}, "notes_on_the_results": {"notes": ["Within 1.5 eV of the Fermi level the density of states, per eV and atom and averaged over about 0.1 eV, is highest (1.82) at +0.80 eV. It stays above half of that from +0.58 to +1.13 eV. Within 1.5 eV of the Fermi level it is lowest (0.36) at −0.60 eV."]}, "run_times": {"this_property": ["Our DFT code, r²SCAN single point with density of states (8 atoms, 384 k-points, 2,156-point k-mesh for the density of states, spin-polarised): 32 s on 16 vCPUs (Intel Xeon)."]}}